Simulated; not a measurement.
{"title": "Diffusion of Be through NiSi₂, by Si vacancies", "series": ["Be in silicides, on a non-metal's site", "Guests in NiSi₂, on the Si site"], "method": "Plane-wave PAW DFT in our DFT code, in a neutral periodic cell of the ideal crystal, of fixed size, at 0 K, with no zero-point energy or spin–orbit coupling. The learned potential PET-MAD-S 1.6 proposed starting structures, and gives none of the values. r²SCAN relaxed them with quicker settings: a 2×2×2 k-mesh, a smearing of 0.2 eV, coarser grids, larger cores for a host's late metals, and plane waves that fade out around 390 eV. r²SCAN's energies are single points at those structures, on a 5×5×5 mesh (interpolated from a coarser one) with that cutoff at 510 eV and a search for lower electronic and magnetic states, and are extrapolated from a smearing of 0.1 eV to none. PBEsol, RPBE and optB86b-vdW gave single points on the coarse mesh, with spin only where r²SCAN has moments and with those structures stretched to each one's own lattice, and take r²SCAN's correction for the mesh.", "search": "The potential found 12 forms and tried 75 paths between them. r²SCAN then made 13 relaxations, screened the saddles that could matter by single points, and made 3 climbing-image elastic bands, from bent starts. No saddle's vibrations were calculated. The search allows one vacancy, within 4.9 Å of the guest, and at most one host atom on a wrong site, so it leaves out clusters of vacancies. This is diffusion through the perfect lattice, while in a real film grain boundaries are often much faster.", "definitions": "The migration barrier is the highest saddle of the lowest path found on which the guest can travel without end, over the defect's lowest form. The pair has to travel as a whole, so the vacancy must also get round the guest, or leave it and come back. A binding energy is positive where the two attract. The activation energies are the highest saddle over the lone guest on its site, with and without the cost of making the vacancy, and hold at low temperature while few guests are paired. But where a vacancy costs less than the binding energy, most guests on these sites are paired in equilibrium, so the one with equilibrium vacancies counts from the pair, and equals the migration barrier. Clusters aren't allowed for. A guest that prefers another sort of site has to pay that difference too. A removed host atom goes to a reservoir at either of two limits. Each is where the host meets that pure element (face-centred cubic Ni; diamond-cubic Si) or, if that comes first, where the other element's vacancies cost nothing. Each method has its own limits, which are named as in r²SCAN. These are outer bounds, which ignore antisites, the host's other compounds and any that the guest would form. A relaxation volume is by how much the defect would swell a free crystal, and directions are on the conventional cell's three axes.", "known_errors": "Against measurements, the main method's activation energies with equilibrium vacancies, taken at a pure element's chemical potential or midway between the two and not at these records' narrower limits, were 51% off on average (2.25 eV, and at worst 101% too high, for Mo in MoSi₂) for 10 cases in TiC, ZrC, NbC, NiAl, MoSi₂, TiSi₂, CoSi₂ and TiN, and 9 were too high. That misses our mark for the values. The other functionals erred alike. The cell's size and the search's limits explain a part. The rest, which wasn't tested, is probably that real samples are off stoichiometry, and diffuse by clusters of defects or along boundaries. So diffusion in a real film may be many decades faster. The barrier wasn't checked apart from the other terms. In tests, a final mesh 1.6 times as dense moved 9 barriers by 0.01 eV on average (0.4% of their size, and 0.03 eV at most), and 21 vacancies' formation energies by 0.03 eV on average (1.4% of their size, and 0.13 eV at most). Cells of twice the size moved 14 barriers by 0.09 eV on average (3.0% of their size, and 0.39 eV at most), and 12 vacancies' formation energies by 0.07 eV on average (2.3% of their size, and 0.29 eV at most). VASP in our DFT code's place moved 7 barriers by 0.01 eV on average (0.3% of their size, and 0.02 eV at most), and 4 vacancies' formation energies by 0.01 eV on average (0.3% of their size, and 0.02 eV at most). The search can miss a lower path or form. Of 53 routes that a test searched again, twice as hard and with other potentials, 4 ended with a saddle or a resting form over 0.1 eV lower, and 2 with one that much higher, by up to 23% of the barrier. Binding energies are less sure in proportion. The denser mesh moved 7 of them by 0.03 eV on average (9% of their size, and 0.06 eV at most), and the larger cells moved 10 by 0.04 eV (10%, and 0.14 eV at most).", "doubts": ["Some of these results are doubtful; see the notes after them."], "host": {"name": "NiSi₂", "structure": "fluorite", "space_group": "Fm-3m (225)", "r²SCAN lattice constants, Å": [5.386, 5.386, 5.386], "r²SCAN bulk modulus, GPa": 161, "supercell": "192 sites, at least 15.23 Å from their images", "formation energy, eV per atom": {"r²SCAN": -0.35, "PBEsol": -0.45, "RPBE": -0.31, "optB86b-vdW": -0.33}, "r²SCAN mean Bader charges, e": {"Ni": -0.97, "Si": 0.49}, "r²SCAN chemical potentials, in eV from the pure elements'": {"Ni-rich (where Si vacancies cost nothing)": {"Ni": -0.71, "Si": -0.17}, "Si-rich": {"Ni": -1.05, "Si": 0.0}}}, "values": {"migration barrier, eV": {"r²SCAN": 1.55, "PBEsol": 1.41, "RPBE": 1.34, "optB86b-vdW": 1.33}, "vacancy's formation energy, eV": {"against pure Si": {"r²SCAN": 0.17, "PBEsol": 0.71, "RPBE": 0.59, "optB86b-vdW": 0.56}, "Ni-rich (where Si vacancies cost nothing)": {"r²SCAN": 0.0, "PBEsol": 0.03, "RPBE": 0.12, "optB86b-vdW": 0.07}, "Si-rich": {"r²SCAN": 0.17, "PBEsol": 0.71, "RPBE": 0.59, "optB86b-vdW": 0.56}}, "activation energy with equilibrium vacancies, eV": {"Ni-rich (where Si vacancies cost nothing)": {"r²SCAN": 1.68, "PBEsol": 1.59, "RPBE": 1.62, "optB86b-vdW": 1.57}, "Si-rich": {"r²SCAN": 1.85, "PBEsol": 2.27, "RPBE": 2.09, "optB86b-vdW": 2.06}}, "binding energy of the lowest pair, eV": {"r²SCAN": -0.13, "PBEsol": -0.15, "RPBE": -0.16, "optB86b-vdW": -0.17}, "activation energy at a fixed concentration of vacancies, eV": {"r²SCAN": 1.68, "PBEsol": 1.56, "RPBE": 1.5, "optB86b-vdW": 1.5}, "r²SCAN binding energy of a pair 4.66 Å apart, eV": -0.13, "the path's highest hop that moves the guest": {"in which": "the guest moves 2.76 Å", "its top over the lowest pair, eV": {"r²SCAN": 1.38, "PBEsol": 1.34, "RPBE": 1.26, "optB86b-vdW": 1.25}}, "directions": "That barrier is for travel in all three dimensions.", "agreement": "r²SCAN, PBEsol, RPBE and optB86b-vdW put the migration barrier from 1.33 to 1.55 eV, a spread of 14% of r²SCAN's value."}, "rates": {"about": "Each is log₁₀ of a rate in s⁻¹, as ν exp(−E/kT) with that functional's energy. ν is 6.3 THz, the frequency in a sine-shaped well of the limiting hop's r²SCAN height, length and mass. That leaves out the entropy and the number of equivalent hops, which can add two or more decades, and an error of 0.1 eV is 0.75 decades at 400 °C.", "one pair's passages over the highest saddle": {"100 °C": {"r²SCAN": -8.1, "PBEsol": -6.2, "RPBE": -5.2, "optB86b-vdW": -5.2}, "400 °C": {"r²SCAN": 1.2, "PBEsol": 2.3, "RPBE": 2.8, "optB86b-vdW": 2.8}, "800 °C": {"r²SCAN": 5.5, "PBEsol": 6.2, "RPBE": 6.5, "optB86b-vdW": 6.5}}}, "the lowest form, in r²SCAN": {"form": "The guest is on a site of Si, 0.01 Å from its centre. Empty site: Si (4.7 Å from the guest).", "guest's nearest atoms' distances, Å": {"Ni": [2.36, 2.36, 2.36, 2.38], "Si": [2.61, 2.61, 2.62, 2.62, 2.62, 2.62]}, "guest's Bader charge, e": 1.57, "guest's Bader volume, Å³": 2.5, "guest's moment, μB": 0.0, "relaxation volume, Å³": -16.0, "atoms around the guest (x y z from it, Å)": "Ni -1.37 1.36 1.36; Ni 1.36 1.36 -1.37; Ni 1.36 -1.37 1.36; Ni -1.38 -1.37 -1.37; Si 0.01 0.01 2.61; Si 2.61 0.01 0.01; Si 0.01 2.62 0.01; Si -2.62 0.00 0.00; Si 0.00 0.00 -2.62; Si 0.00 -2.62 0.00"}, "the highest saddle, in r²SCAN": {"on a hop in which": "an atom of Si moves 2.47 Å", "that atom's nearest atoms' distances, Å": {"Ni": [2.13, 2.17], "Si": [2.64, 2.71]}, "guest's nearest atoms' distances, Å": {"Ni": [2.37, 2.37, 2.38, 2.38], "Si": [2.57, 2.59, 2.61, 2.62, 2.67, 2.79]}, "guest's Bader charge, e": 1.55, "guest's Bader volume, Å³": 2.7, "guest's moment, μB": 0.0, "relaxation volume, Å³": -12.9, "atoms around the guest (x y z from it, Å)": "Ni 1.37 1.35 -1.39; Ni -1.36 -1.39 -1.35; Ni 1.41 -1.34 1.37; Ni -1.51 1.33 1.28; Si -0.02 2.57 0.01; Si 0.01 -2.59 0.06; Si 0.01 -0.03 -2.61; Si 2.62 0.01 0.02; Si -2.67 -0.07 0.00; Si 0.31 1.44 2.37"}, "path": {"about": "Energies here are r²SCAN's with the quicker settings, over form A, which is the lowest with the final ones. These hops can be repeated without end, and each round advances the guest by 1.9 Å along [1 0 -1] on average.", "forms": {"A": {"energy, eV": 0.0, "form": "The guest is on a site of Si, 0.01 Å from its centre. Empty site: Si (4.7 Å from the guest)."}, "B": {"energy, eV": 0.12, "form": "The guest is on a site of Si, 0.02 Å from its centre. Empty site: Si (3.8 Å from the guest)."}, "C": {"energy, eV": 0.57, "form": "The guest is on a site of Si, 0.03 Å from its centre. Empty site: Si (2.7 Å from the guest)."}}, "hops": [{"from": "A", "to": "B", "in which": "an atom of Si moves 2.49 Å", "top, eV": 1.43}, {"from": "B", "to": "C", "in which": "an atom of Si moves 2.47 Å", "top, eV": 1.55}, {"from": "C", "to": "C", "in which": "the guest moves 2.76 Å", "top, eV": 1.39}, {"from": "C", "to": "B", "in which": "an atom of Si moves 2.47 Å", "top, eV": 1.55}, {"from": "B", "to": "A", "in which": "an atom of Si moves 2.49 Å", "top, eV": 1.43}]}, "notes_on_the_results": {"doubts": ["A host atom's hop limits the path, and atoms can take wrong sites well under its top. Cycles with two host atoms on wrong sites weren't tried, so the barrier is an upper bound."]}, "run_times": ["r²SCAN relaxation of the perfect supercell, in our DFT code (192 atoms): 103 s on 16 vCPUs (AMD EPYC).", "r²SCAN single points at the full cutoff, on the fine mesh with a search for lower electronic states, and on the coarse mesh, in our DFT code, 8 runs (191 to 192 atoms): 62 to 83 s each on one H100.", "single points in PBEsol, RPBE, optB86b-vdW, in our DFT code, 4 runs (191 to 192 atoms): 13 to 43 s each on one H100.", "relaxations of a reference crystal or molecule in each functional, in our DFT code, 8 runs (1 to 8 atoms): 6 to 19 s each on 8 vCPUs (AMD EPYC).", "a search for forms and paths with the learned potential PET-MAD-S 1.6, which only proposes structures (191 atoms): 1,581 s on 16 vCPUs (Intel Xeon).", "a stretch of the search for the lowest path, which is many r²SCAN relaxations and elastic bands, in our DFT code (191 atoms): 104 s on one H100.", "a search for single sites' forms with the learned potential PET-MAD-S 1.6, which only proposes structures, 2 runs (191 to 192 atoms): 276 to 417 s each on 8 vCPUs (AMD EPYC).", "r²SCAN relaxations of one site, in our DFT code, 2 runs (191 to 192 atoms): 141 to 251 s each on 8 vCPUs (AMD EPYC, AMD EPYC 9755)."]}